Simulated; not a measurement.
{"formula": "CeNi4PdH7", "space_group": "F-43m", "property": "plasma frequency and Fermi velocity", "method": {"name": "r²SCAN", "program": "The DFT code and BoltzTraP2 26.3.1", "known_error": "In our tests on 28 metals, its plasma frequencies missed the measured ones by 13% in the median and were mostly too high, most of all in the magnets Fe and FeSn, at 1.7 and 2.6 times the measured."}, "notes": ["BoltzTraP2 interpolated the bands from 165 irreducible k-points. The sums over the Fermi surface are at 300 K, without spin–orbit coupling. The plasma frequency is Drude's, unscreened. All electrons are taken to have one mean free path λ, which isn't calculated. Correlations that make electrons heavier are left out.", "These are the figures of the magnetic order that is given, and can change much with that order.", "Where Ce's 4f states lie at the Fermi level, their correlation can make the real velocity and plasma frequency far lower.", "The remaining notes are on the crystal's structure and ground state.", "r²SCAN leaves the 4f electron of trivalent Ce at the Fermi level, which can make an insulator a metal. A partly filled 4f shell has several states in r²SCAN, and a calculation can end in one that is up to 0.1 eV per atom above the lowest.", "r²SCAN can give a metal moments that are too large, or that the real one lacks, and can choose the wrong order."], "caution": "Some of these results are doubtful; see the notes after them.", "values": {"plasma_frequency_eV": 1.34, "rms_fermi_velocity_1e5_m_per_s": 1.65, "resistivity_times_mean_free_path_1e-16_ohm_m2": 72.2, "spin_polarisation_of_current_percent": -22}, "structure": {"cell": {"a": 7.547}, "sites": [["Ce", "4a", 0, 0, 0], ["Ni", "16e", 0.6244, 0.6244, 0.6244], ["Pd", "4c", 0.25, 0.25, 0.25], ["H", "4b", 0.5, 0.5, 0.5], ["H", "24g", 0, 0.25, 0.25]], "relaxed_in": "r²SCAN", "starting_structure": "a calculated one, made by putting other elements into a structure from the Materials Project or the Crystallography Open Database and relaxing it with the learned potential PET-OMat"}, "ground_state": {"method": "r²SCAN", "program": "dft", "energy_above_hull_meV_per_atom": 32, "magnetic_order": "ferromagnetic", "kind_of_order_is_decided_in_this_method": false}, "notes_on_the_results": {"notes": ["The mean plasma frequency is 0.84 eV for the majority spin and 1.05 eV for the minority spin, which add in squares. In these sums the two spins have 0.17 and 0.04 states per eV and atom, with root-mean-square velocities of 1.13 and 3.12 × 10⁵ m/s. With one relaxation time, the current's spin polarisation is 22%, in favour of the minority spin.", "In this method it has few carriers, whose number rests on a slight overlap of the bands, so these figures are only rough.", "The remaining notes are on the crystal's structure and ground state.", "The magnetic order is undecided, since the lowest states are too close to rank with confidence."]}, "run_times": {"this_property": ["r²SCAN single point with band energies, 5 runs (13 atoms, 1,024 k-points, spin-polarised): from 7 s (bands at 72 k-points) to 50 s (bands at 320 k-points) on 16 vCPUs, summing to 2.5 min.", "BoltzTraP2, band interpolation and Boltzmann transport, 3 runs (13 atoms, 9 bands): from 4 s (35 irreducible k-points) to 5 s (165 irreducible k-points) on 4 vCPUs (AMD EPYC), summing to 14 s.", "Together these used 40 vCPU-minutes."]}}